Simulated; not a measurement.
{"formula": "Pr4MgCo", "space_group": "F-43m", "property": "orbital make-up of the electronic states", "method": {"name": "r²SCAN, with Löwdin's projections of the states", "program": "our DFT code", "known_error": "In our tests on 61 crystals, our DFT code and VASP agreed within 0.05 eV on a centre and 1 point on a share nine times in ten, but another choice of orbitals often changes a share by 10 to 60% of itself, and typically moves a centre by 0.1 eV, or by 0.3 for an early metal's d and 0.7 for a metal's p."}, "notes": ["Our DFT code projects the states on free atoms' orbitals, made orthogonal by Löwdin's method, and our own script averages over energy, so counts and shares are approximate.", "A shell's centre is the mean energy of the middle 80% of its filled states, over all its element's atoms, and its marks are the means around their 10% and 90% points. Its count includes its share of the bonds, so a formally empty shell has one too.", "Energies are from the Fermi level, and states are counted down to −12 eV, or −17 for Pr 5d. A shell may have gaps between its marks, so its centre is a mean and needn't be a level. Weight in a distant band can pull a mark far out, and the centre too.", "Densities of states are of both spins, and are converged to about 5%, except beside narrow peaks and in dips. Those at the Fermi level are averaged over about 0.1 eV, so beside a steep edge they take in its tail.", "The rest of the states lies in shells that aren't named, such as most elements' outer s, or in no orbital, as between the atoms. Most metals' empty p shells aren't projected on, so their neighbours' counts and shares take in part of that weight.", "The d shell of Pr is wide enough to take in part of the neighbours' states, so its weight in the filled states and at the Fermi level can be too high.", "The remaining notes are on the crystal's structure and ground state.", "Pr is calculated as trivalent, with its 4f electrons held in the core, so their moment and levels are left out. Its PAW file is pslibrary's, regenerated with an added f projector that was set by agreement with VASP.", "r²SCAN puts the magnetic metals Cr, Fe and Co too low in energy beside many of their compounds, so one that has been made can seem unstable, most of all where that element is among its competing phases.", "r²SCAN can give a metal moments that are too large, or that the real one lacks, and can choose the wrong order."], "structure": {"cell": {"a": 14.115}, "sites": [["Pr", "16e", 0.0949, 0.0949, 0.0949], ["Pr", "24f", 0.3111, 0, 0], ["Pr", "24g", 0.562, 0.25, 0.25], ["Mg", "16e", 0.3279, 0.3279, 0.3279], ["Co", "16e", 0.8903, 0.8903, 0.8903]], "relaxed_in": "r²SCAN", "starting_structure": "a calculated one from the Materials Project"}, "values": {"filled_shells": {"Pr 5d": {"electrons_per_atom": 2.4, "centre_eV": -1.18, "lower_mark_eV": -2.6, "upper_mark_eV": -0.2}, "Co 3d": {"electrons_per_atom": 7.9, "centre_eV": -1.52, "lower_mark_eV": -2.2, "upper_mark_eV": -0.7}}, "states_at_the_fermi_level_per_eV_per_atom": 0.78, "mean_states_per_eV_per_atom_in_ranges_from_the_fermi_level": {"−1.5 to 0 eV": 1.31, "−0.3 to 0 eV": 1.1, "0 to 0.3 eV": 0.71, "0 to 1.5 eV": 1.11}, "shares_at_the_fermi_level_percent": {"Pr 5d": 73, "Co 3d": 10, "the rest": 17}, "states_at_the_fermi_level_per_eV_per_atom_of_its_element": {"Pr 5d": 0.85, "Co 3d": 0.49}}, "ground_state": {"method": "r²SCAN", "program": "our DFT code", "energy_above_hull_meV_per_atom": 17, "magnetic_order_without_4f_moments": "antiferromagnetic"}, "notes_on_the_results": {"notes": ["Within 1.5 eV of the Fermi level the density of states, per eV and atom and averaged over about 0.1 eV, is highest (1.69) at −1.10 eV. It stays above half of that from −2.28 to −0.03 eV, which reaches beyond those 1.5 eV. Within 1.5 eV of the Fermi level it is lowest (0.61) at +0.10 eV."]}, "run_times": {"this_property": ["Our DFT code, r²SCAN single point with density of states, 2 runs (24 atoms, 5×5×5 k-mesh, 10×10×10 k-mesh for the density of states, spin-polarised): 20 to 22 min each on 16 vCPUs (AMD EPYC)."]}}